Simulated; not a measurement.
{"formula": "C6H4N2O", "space_group": "P2_1/c", "property": "orbital make-up of the electronic states", "method": {"name": "r²SCAN+rVV10, with Löwdin's projections of the states", "program": "our DFT code", "known_error": "In our tests on 61 crystals, our DFT code and VASP agreed within 0.05 eV on a centre and 1 point on a share nine times in ten, but another choice of orbitals often changes a share by 10 to 60% of itself, and typically moves a centre by 0.1 eV, or by 0.3 for an early metal's d and 0.7 for a metal's p."}, "notes": ["Our DFT code projects the states on free atoms' orbitals, made orthogonal by Löwdin's method, and our own script averages over energy, so counts and shares are approximate.", "A shell's centre is the mean energy of the middle 80% of its filled states, over all its element's atoms, and its marks are the means around their 10% and 90% points. Its count includes its share of the bonds, so a formally empty shell has one too.", "What a shell has below the lowest energy that is counted, as in the 2s bands of N, O and F, is left out, so its count can be short.", "Energies are from the valence-band top, and states are counted down to −12 eV. A shell may have gaps between its marks, so its centre is a mean and needn't be a level. Weight in a distant band can pull a mark far out, and the centre too.", "The shares of the highest filled and the lowest empty state are means over any states that are degenerate with them. Those within 0.3 eV can differ, since a flatter band nearby can outweigh that state.", "The rest of the states lies in shells that aren't named, such as most elements' outer s, or in no orbital, as between the atoms.", "The remaining notes are on the crystal's structure and ground state.", "In a crystal of molecules, the gap in r²SCAN+rVV10 was typically 35 to 45% narrower than by G₀W₀ in our tests."], "structure": {"cell": {"a": 7.708, "b": 5.955, "c": 11.332, "beta": 88.79}, "sites": [["C", "4e", 0.0913, 0.2287, 0.3915], ["C", "4e", 0.1876, 0.112, 0.956], ["C", "4e", 0.2355, 0.158, 0.0719], ["C", "4e", 0.2348, 0.5942, 0.4055], ["C", "4e", 0.3264, 0.4995, 0.6338], ["C", "4e", 0.3255, 0.7469, 0.4707], ["H", "4e", 0.2016, 0.1845, 0.6143], ["H", "4e", 0.2007, 0.6348, 0.3158], ["H", "4e", 0.372, 0.0255, 0.2223], ["H", "4e", 0.3717, 0.5924, 0.9381], ["O", "4e", 0.4511, 0.6518, 0.1444], ["N", "4e", 0.0123, 0.0974, 0.3398], ["N", "4e", 0.3697, 0.7011, 0.5842]], "relaxed_in": "r²SCAN+rVV10", "starting_structure": "a measured one from the Crystallography Open Database"}, "values": {"filled_shells": {"C 2p": {"electrons_per_atom": 2.6, "centre_eV": -5.09, "lower_mark_eV": -8.8, "upper_mark_eV": -1.6}, "H 1s": {"electrons_per_atom": 0.6, "centre_eV": -6.24, "lower_mark_eV": -9.3, "upper_mark_eV": -4.3}, "O 2p": {"electrons_per_atom": 4.5, "centre_eV": -2.53, "lower_mark_eV": -7.5, "upper_mark_eV": -0.3}, "N 2p": {"electrons_per_atom": 2.9, "centre_eV": -4.65, "lower_mark_eV": -8.0, "upper_mark_eV": -2.5}}, "shares_within_0.3_eV_of_the_valence_band_top_percent": {"O 2p": 54, "C 2p": 34, "N 2p": 11, "the rest": 1}, "shares_within_0.3_eV_of_the_conduction_band_bottom_percent": {"C 2p": 51, "N 2p": 33, "O 2p": 13, "the rest": 3}, "shares_of_the_highest_filled_state_percent": {"O 2p": 52, "C 2p": 33, "N 2p": 14, "the rest": 1}, "shares_of_the_lowest_empty_state_percent": {"C 2p": 48, "N 2p": 32, "O 2p": 16, "the rest": 4}}, "ground_state": {"method": "r²SCAN+rVV10", "program": "our DFT code", "energy_above_hull_meV_per_atom": 423, "magnetic_order": "none"}, "notes_on_the_results": {"notes": ["The remaining notes are on the crystal's structure and ground state.", "Its volume ends 6% smaller than in the measured structure from which it began. The calculation leaves out thermal and zero-point expansion."]}, "run_times": {"this_property": ["Our DFT code, r²SCAN+rVV10 single point with density of states (52 atoms, 60 k-points, 400-point k-mesh for the density of states): 49 s on 16 vCPUs (AMD EPYC)."]}}